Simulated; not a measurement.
{"series": "the reactions of one O vacancy (at O149, a vacancy of O) in a stack of orthorhombic Hf₀.₅Zr₀.₅O₂(100) on amorphous Al₂O₃, by the reagent", "what_changes": "the reagent", "about": "These values are gathered from the members' own records, and the series may have further members that aren't given here. A pair of members is compared in the methods that have both. The methods disagree on it if two put it in opposite orders, each by more than any stated margin, and it's otherwise too close to tell if one is within that margin. Signs are counted likewise. A percentage is null where the mean size is within the margin. Agreement between methods doesn't show that they're right.", "quantities": [{"quantity": "the barrier from the start, in eV", "methods_and_checks": ["Plane-wave PAW DFT, with waves that fade out about a cutoff of 510 eV and end at 561, the one k-point (¼, ¼, ¼) and 0.01 eV of Gaussian smearing. A learned potential proposed each route, and r²SCAN and HSE06 each relaxed its ends and its elastic band, unless a member's note says otherwise. The other hybrids are single points on HSE06's path, and the other functionals on r²SCAN's. Each member has its own lowest route, so the partner atoms can differ, as well as what the series changes. A route has a start and an end. Each is this route's own local minimum, with the reactants or the products side by side, and their lowest form can lie well under it. Against 10 measured activation energies of H₂'s reaction with dangling bonds and of the H's loss, with zero-point terms, HSE06 was 0.35 eV off on average (16% of their size). That missed our marks, but beat predicting no change between like cases. The others' mean misses were: HISS 0.36 eV (17%), r²SCAN 0.39 eV (18%). At the Si and Ge of a channel, its barriers counted from H₂ in the gas were on average 0.33 eV too low (21%), and its energies to free an H atom 0.48 eV too high (18%). Some of the measured barriers count from H₂ dissolved in the oxide, which could move that first error by 0.1 eV (6%) either way. Those are all in Si, SiGe, SiC or SiO₂, and no other material's, passivant's or step's energy was checked."], "members": [{"member": "H that leaves", "note": "The step is H in the O vacancy → the vacancy + H on a nearby anion, in a cell of charge +1. In r²SCAN another route's end, with the products placed otherwise, lies 0.17 eV under this one's, so the barrier from there is that much higher.", "HSE06": 2.68, "HISS": 3.0, "r²SCAN": 2.69}, {"member": "a proton that strips its H", "note": "The step is H in the O vacancy + H on a nearby anion → the vacancy + H₂, in a cell of charge +2. The two paths differ in whether Hf49–H286 and Hf49–H287 change, so some of the functionals' spread may come from that.", "HSE06": 1.15, "HISS": 1.25, "r²SCAN": 1.02}], "agreement": {"margin": 0.05, "all methods": {"on_each_member's_sign": {"agree": 2, "disagree": 0}, "on_each_pair's_order": {"agree": 1, "disagree": 0}}, "HISS against HSE06": {"on_each_member's_sign": {"agree": 2, "disagree": 0}, "on_each_pair's_order": {"agree": 1, "disagree": 0}, "mean_difference": 0.21, "mean_absolute_difference_as_percent_of_the_mean_size": 11.0, "mean_absolute_difference_in_changes_between_members_as_percent_of_their_mean_size": 14.4}, "r²SCAN against HSE06": {"on_each_member's_sign": {"agree": 2, "disagree": 0}, "on_each_pair's_order": {"agree": 1, "disagree": 0}, "mean_difference": -0.06, "mean_absolute_difference_as_percent_of_the_mean_size": 3.7, "mean_absolute_difference_in_changes_between_members_as_percent_of_their_mean_size": 9.2}}}, {"quantity": "the reverse barrier, in eV", "methods_and_checks": ["Plane-wave PAW DFT, with waves that fade out about a cutoff of 510 eV and end at 561, the one k-point (¼, ¼, ¼) and 0.01 eV of Gaussian smearing. A learned potential proposed each route, and r²SCAN and HSE06 each relaxed its ends and its elastic band, unless a member's note says otherwise. The other hybrids are single points on HSE06's path, and the other functionals on r²SCAN's. Each member has its own lowest route, so the partner atoms can differ, as well as what the series changes. A route has a start and an end. Each is this route's own local minimum, with the reactants or the products side by side, and their lowest form can lie well under it. Against 10 measured activation energies of H₂'s reaction with dangling bonds and of the H's loss, with zero-point terms, HSE06 was 0.35 eV off on average (16% of their size). That missed our marks, but beat predicting no change between like cases. The others' mean misses were: HISS 0.36 eV (17%), r²SCAN 0.39 eV (18%). At the Si and Ge of a channel, its barriers counted from H₂ in the gas were on average 0.33 eV too low (21%), and its energies to free an H atom 0.48 eV too high (18%). Some of the measured barriers count from H₂ dissolved in the oxide, which could move that first error by 0.1 eV (6%) either way. Those are all in Si, SiGe, SiC or SiO₂, and no other material's, passivant's or step's energy was checked."], "members": [{"member": "H that leaves", "note": "The step is H in the O vacancy → the vacancy + H on a nearby anion, in a cell of charge +1. In r²SCAN another route's end, with the products placed otherwise, lies 0.17 eV under this one's, so the barrier from there is that much higher.", "HSE06": 0.12, "HISS": 0.16, "r²SCAN": 0.05}, {"member": "a proton that strips its H", "note": "The step is H in the O vacancy + H on a nearby anion → the vacancy + H₂, in a cell of charge +2. The two paths differ in whether Hf49–H286 and Hf49–H287 change, so some of the functionals' spread may come from that.", "HSE06": 0.16, "HISS": 0.22, "r²SCAN": 0.15}], "agreement": {"margin": 0.05, "all methods": {"on_each_member's_sign": {"agree": 1, "disagree": 0, "too_close_to_tell": 1}, "on_each_pair's_order": {"agree": 0, "disagree": 0, "too_close_to_tell": 1}}, "HISS against HSE06": {"on_each_member's_sign": {"agree": 2, "disagree": 0}, "on_each_pair's_order": {"agree": 0, "disagree": 0, "too_close_to_tell": 1}, "mean_difference": 0.05, "mean_absolute_difference_as_percent_of_the_mean_size": 35.7, "mean_absolute_difference_in_changes_between_members_as_percent_of_their_mean_size": null}, "r²SCAN against HSE06": {"on_each_member's_sign": {"agree": 1, "disagree": 0, "too_close_to_tell": 1}, "on_each_pair's_order": {"agree": 0, "disagree": 0, "too_close_to_tell": 1}, "mean_difference": -0.04, "mean_absolute_difference_as_percent_of_the_mean_size": 28.6, "mean_absolute_difference_in_changes_between_members_as_percent_of_their_mean_size": null}}}, {"quantity": "the reaction energy, in eV", "methods_and_checks": ["Plane-wave PAW DFT, with waves that fade out about a cutoff of 510 eV and end at 561, the one k-point (¼, ¼, ¼) and 0.01 eV of Gaussian smearing. A learned potential proposed each route, and r²SCAN and HSE06 each relaxed its ends and its elastic band, unless a member's note says otherwise. The other hybrids are single points on HSE06's path, and the other functionals on r²SCAN's. Each member has its own lowest route, so the partner atoms can differ, as well as what the series changes. A route has a start and an end. Each is this route's own local minimum, with the reactants or the products side by side, and their lowest form can lie well under it. Against 10 measured activation energies of H₂'s reaction with dangling bonds and of the H's loss, with zero-point terms, HSE06 was 0.35 eV off on average (16% of their size). That missed our marks, but beat predicting no change between like cases. The others' mean misses were: HISS 0.36 eV (17%), r²SCAN 0.39 eV (18%). At the Si and Ge of a channel, its barriers counted from H₂ in the gas were on average 0.33 eV too low (21%), and its energies to free an H atom 0.48 eV too high (18%). Some of the measured barriers count from H₂ dissolved in the oxide, which could move that first error by 0.1 eV (6%) either way. Those are all in Si, SiGe, SiC or SiO₂, and no other material's, passivant's or step's energy was checked."], "members": [{"member": "H that leaves", "note": "The step is H in the O vacancy → the vacancy + H on a nearby anion, in a cell of charge +1. In r²SCAN another route's end, with the products placed otherwise, lies 0.17 eV under this one's, so the barrier from there is that much higher.", "HSE06": 2.56, "HISS": 2.83, "r²SCAN": 2.65}, {"member": "a proton that strips its H", "note": "The step is H in the O vacancy + H on a nearby anion → the vacancy + H₂, in a cell of charge +2. The two paths differ in whether Hf49–H286 and Hf49–H287 change, so some of the functionals' spread may come from that.", "HSE06": 0.98, "HISS": 1.03, "r²SCAN": 0.87}], "agreement": {"margin": 0.05, "all methods": {"on_each_member's_sign": {"agree": 2, "disagree": 0}, "on_each_pair's_order": {"agree": 1, "disagree": 0}}, "HISS against HSE06": {"on_each_member's_sign": {"agree": 2, "disagree": 0}, "on_each_pair's_order": {"agree": 1, "disagree": 0}, "mean_difference": 0.16, "mean_absolute_difference_as_percent_of_the_mean_size": 9.0, "mean_absolute_difference_in_changes_between_members_as_percent_of_their_mean_size": 13.9}, "r²SCAN against HSE06": {"on_each_member's_sign": {"agree": 2, "disagree": 0}, "on_each_pair's_order": {"agree": 1, "disagree": 0}, "mean_difference": -0.01, "mean_absolute_difference_as_percent_of_the_mean_size": 5.6, "mean_absolute_difference_in_changes_between_members_as_percent_of_their_mean_size": 12.7}}}]}